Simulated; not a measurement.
{"formula": "CsSbF6", "space_group": "R-3", "property": "point defect", "of": {"defect": "W on Sb's site"}, "method": {"name": "r²SCAN supercell at one k-point, searched from several starting structures in PBEsol, corrected for its size, and set against HSE06's band edges", "program": "VASP 6.6.1, with our DFT code for the band edges and the permittivity, and pydefect 0.10.1 for the correction"}, "notes": ["Charges from +1 to −3 were calculated, in a supercell of 48 atoms whose images lie 9.5 Å apart. There, at one mean-value k-point, away from Γ, VASP relaxed 20 defect structures with PBEsol, and then, with r²SCAN, the best at each charge that the defect held. A relaxation stops, often at its first step in the second functional, once it is predicted to gain under 4 meV more in the first or 8 meV in the second, and that gain is counted. One that runs out of steps may have up to 50 meV left. The size correction (after Kumagai and Oba) uses a static permittivity of 4.6 to 4.8 by axis.", "Each charge's spin was chosen at a k-point that splits degenerate levels, and in PBEsol unless another came close there, so a higher one may be the true one. Only the nearest neighbours are listed, so longer bonds may be left out.", "Spin–orbit coupling is left out, though it is strong in the 5d shell of W, so any level or spin that involves that shell is less sure.", "The remaining notes are on the crystal's structure and ground state.", "The gap of a halide in r²SCAN is typically 25 to 35% too narrow, by our tests."], "caution": "Some of these results are doubtful; see the notes after them.", "values": {"stable_charges": null, "transition_levels": null}, "structure": {"cell": {"a": 7.867, "c": 8.088}, "sites": [["Cs", "3a", 0, 0, 0], ["Sb", "3b", 0, 0, 0.5], ["F", "18f", 0.051, 0.2156, 0.6376]], "relaxed_in": "r²SCAN", "starting_structure": "a measured one from the Crystallography Open Database"}, "ground_state": {"method": "r²SCAN", "program": "our DFT code", "energy_above_hull_meV_per_atom": 0, "magnetic_order": "none"}, "notes_on_the_results": {"notes": ["The band edges are HSE06's, by our DFT code, 7.9 eV apart. Aligned by the mean electrostatic potential, HSE06's valence-band top lies 1.15 eV below r²SCAN's, and its conduction-band bottom 0.44 eV above r²SCAN's, whose gap is 6.27 eV with the supercell's settings. These values leave out spin–orbit coupling, which hardly changes the ground state's gap. Unless it is said below, a deep level stays put while those edges move, so its depth changes by that edge's shift.", "The defect's levels aren't settled, since at a charge of −2 and −3 a run didn't finish or didn't settle.", "The study goes on without counting those runs of the defect, so none of the numbers below is settled. That leaves no calculated state at a charge of −2 and −3, though one there may be stable. It may lie far lower, so any formation energy below may be far too high, and any charge beyond those that were calculated is a guess. As the Fermi level rises through the gap, the defect's charge goes from +1 to 0, then −1. (+1/0) lies 4.99 eV above the valence-band top and 2.86 eV below the conduction-band bottom. (0/−1) lies 7.58 eV above the valence-band top and 0.27 eV below the conduction-band bottom. A missing state could only deepen the donor level.", "At a charge of +1, it has 6 F at 1.85 Å, where Sb had 6 F at 1.90 Å. At a charge of 0, with one unpaired electron and 87% of the atoms' spin on one W, it has 6 F at 1.90 to 1.93 Å, where Sb had 6 F at 1.90 Å. At a charge of −1, with two unpaired electrons and 88% of the atoms' spin on one W, it has 6 F at 1.98 Å, where Sb had 6 F at 1.90 Å.", "Formation energy, not settled: −0.09 eV with the Fermi level in mid-gap (−4.02 eV at the valence-band top and 0.70 eV at the conduction-band bottom), under the conditions of growth that favour the defect most, with chemical potentials, counted from the elements at 0 K, of −3.03 eV for W and −1.21 eV for Sb, in equilibrium with solid CsSbF₄ from the Materials Project and solid CsWF₇ from the Materials Project. Where the energy is below zero, the defect would form until it had moved the Fermi level.", "At a charge of 0 the defect can capture a hole from the valence-band top, which frees 4.99 eV. Its luminescence isn't settled, since its levels aren't, so these numbers are only for information. The atoms then move, by 5.8 amu^½ Å in mass-weighted distance, and give 1.21 eV to phonons, so the emission peaks at 3.79 eV. Of that relaxation, 0.51 eV is the correction for the cell's size, mostly for the ions' polarisation beyond it. The motion and its forces are only those within the cell. By the forces that set off that motion, the phonons' mean energy is 70 meV, and so the Huang–Rhys factor is 17. That makes the band 0.68 eV wide at half its height in the cold, and 0.73 eV at 300 K. The two states' parabolas cross 3.0 eV up, which is the classical barrier to capture without light. Any error in HSE06's gap passes into these energies.", "At a charge of −2 and −3 at least one starting structure didn't settle, or rearranged the whole cell, and is left out. Where W has a partly filled d or f shell, its levels are less sure, since r²SCAN misplaces such a shell."], "on_the_method": {"known_error": "Twenty donors' levels were 0.15 eV from measured ones on average, but the seven deeper than 0.1 eV were 0.4 off and the worst 1.4; formation energies were 0.5 eV off for Schottky and Frenkel pairs, nearly all in halides, and a like calculation of neutral oxygen vacancies was 0.8 eV off."}}, "run_times": {"this_property": ["Our DFT code, r²SCAN single point (8 atoms, 81 k-points): 8 s on 4 vCPUs (Intel Xeon).", "Our DFT code, HSE06 single point with band energies (8 atoms, 54 k-points, bands at 1 k-point): 19 s on 16 vCPUs (AMD EPYC).", "Our DFT code, r²SCAN single point with band energies (8 atoms, 128 k-points, bands at 4 k-points): 13 s on 4 vCPUs (Intel Xeon).", "Our DFT code, r²SCAN DFPT Γ-point phonons, permittivity and Born charges with their ground state (8 atoms, 81 k-points, further k-points of its own for the field's response): 20 s on 16 vCPUs (AMD EPYC).", "pydefect, finite-size charge corrections, 19 runs: 2 to 3 s each on 4 vCPUs, summing to 40 s.", "Its runs, timed or not, include those on the perfect crystal, and any on an element, but not those behind its hull of competing phases."]}}